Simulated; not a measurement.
{"formula": "Ba2Ag5Zn3", "space_group": "P-4m2", "property": "relaxed structure and formation energy", "method": {"name": "r²SCAN", "program": "dft", "known_error": "On alloys and other crystals with few anions or none in our tests, it missed measured formation enthalpies by 0.05 eV per atom and volumes by 1.5% on average. Its competing phases and elements may have used any of our builds. Put on one zero, their energies agreed within 0.13 meV per atom in nine of ten, but about one magnetic run in fifty ended in another state."}, "notes": ["A learned potential took the relaxation's first steps, and DFT finished it. No distortion of lower symmetry was looked for, except any that an order of spins or orbitals brings, so the crystal may be unstable against one.", "The hull is built from a list of measured and predicted phases of these elements, in the same method. Most of those were relaxed by a learned potential and then loosely by DFT, which in a few left the potential's cell as it was.", "In our tests the cohesive energies of 22 transition metals missed by 0.4 eV per atom on average, and a compound carries its elements' errors in proportion.", "The states at the Fermi level are averaged over about 0.1 eV.", "A label such as Ag1 counts that element's sites, in the structure's order.", "The formation energy is relative to bcc Ba, fcc Ag and hcp Zn.", "Our list of phases has no other structure of this formula, so none was compared."], "values": {"formation_energy_eV_per_atom": -0.188, "energy_above_hull_meV_per_atom": 53, "cohesive_energy_eV_per_atom": 2.47, "band_gap_eV": 0.0, "states_at_fermi_level_per_eV_per_atom": 0.35, "unenhanced_sommerfeld_coefficient_mJ_per_K2_per_mol_of_atoms": 0.82, "density_g_per_cm3": 7.11, "volume_Å3_per_atom": 23.58, "magnetic_order": "none", "dimensions_of_bonding": 3, "is_polar": false, "nearest_neighbours_Å": {"Ag–Zn": 2.62, "Zn–Zn": 2.62, "Ag–Ag": 2.81, "Ba–Ag": 3.53}, "neighbours": {"Ba": "10 Ag (4 at 3.53, 2 at 3.54 and 4 at 3.55 Å) and 7 Zn (2 at 3.54, 4 at 3.66 and 1 at 3.77 Å)", "Ag1 and Ag2": "8 Ag (4 at 2.81 and 4 at 3.34 Å) and 4 Ba at 3.55 Å [distorted cuboctahedron]", "Ag3": "4 Zn at 2.62 Å and 4 Ba at 3.54 Å [4 more Zn at 3.34 Å]", "Ag4": "1 Zn at 2.64 Å, 4 Ag at 2.81 Å and 4 Ba at 3.53 Å", "Zn1": "4 Zn at 2.62 Å, 4 Ag at 3.34 Å and 4 Ba at 3.54 Å", "Zn2": "3 Ag (2 at 2.62 and 1 at 2.64 Å), 2 Zn at 2.62 Å and 5 Ba (4 at 3.66 and 1 at 3.77 Å)"}, "lowest_mixture_of_other_formulas": [{"formula": "BaAg3Zn2", "space_group": "Cmcm", "share_of_atoms": 0.671, "formation_energy_eV_per_atom": -0.225, "structure_is_from": "OQMD"}, {"formula": "BaAg2", "space_group": "P6/mmm", "share_of_atoms": 0.247, "formation_energy_eV_per_atom": -0.291, "structure_is_from": "the Materials Project"}, {"formula": "BaZn13", "space_group": "Fm-3c", "share_of_atoms": 0.082, "formation_energy_eV_per_atom": -0.216, "structure_is_from": "the Materials Project"}], "energy_above_that_mixture_meV_per_atom": 53}, "structure": {"cell": {"a": 4.722, "c": 10.579}, "sites": [["Ba", "2g", 0, 0.5, 0.2508], ["Ag", "1a", 0, 0, 0], ["Ag", "1b", 0.5, 0.5, 0], ["Ag", "1c", 0.5, 0.5, 0.5], ["Ag", "2g", 0, 0.5, 0.8565], ["Zn", "1d", 0, 0, 0.5], ["Zn", "2g", 0, 0.5, 0.6075]], "relaxed_in": "r²SCAN", "before_relaxation": {"source": "a calculated one from the Alexandria database", "space_group": "P-4m2", "cell": {"a": 4.714, "c": 10.963}, "sites": [["Ba", "2g", 0, 0.5, 0.2526], ["Ag", "1a", 0, 0, 0], ["Ag", "1b", 0.5, 0.5, 0], ["Ag", "1c", 0.5, 0.5, 0.5], ["Ag", "2g", 0, 0.5, 0.8537], ["Zn", "1d", 0, 0, 0.5], ["Zn", "2g", 0, 0.5, 0.6118]]}}, "notes_on_the_results": {"notes": ["The BaAg₂ in the mixture lies 7 meV per atom below a measured form, which is in space group Imma (COD 2009180).", "No lower state came from starting with parallel spins."]}, "run_times": {"relaxation_and_ground_state": ["The learned potential PET-MAD, first guess at the structure, which DFT may not use (10 atoms): 15 s on 4 vCPUs (AMD EPYC).", "r²SCAN single point, 5 runs (10 atoms): from 23 s (128 k-points, light settings) to 50 s (384 k-points) on 4 vCPUs (Intel Xeon), summing to 3.2 min.", "r²SCAN relaxation, 2 runs (10 atoms, 5 steps): 15 s (192 k-points) and 23 s (384 k-points) on 16 vCPUs (Intel Xeon).", "r²SCAN single point with band energies (10 atoms, 196 k-points, bands at 121 k-points): 20 s on 16 vCPUs (Intel Xeon).", "Together these used 29 vCPU-minutes."]}}